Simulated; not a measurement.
{"series": "on several surfaces: SiH₃(NSi₂H₆) binds at X–H and loses NSi₂H₆ as disilazane", "what_changes": "the surface", "about": "These values are gathered from the members' own records, and the series may have further members that aren't given here. A pair of members is compared in the methods that have both. The methods disagree on it if two put it in opposite orders, each by more than any stated margin, and it's otherwise too close to tell if one is within that margin. Signs are counted likewise. A percentage is null where the mean size is within the margin. Agreement between methods doesn't show that they're right.", "quantities": [{"quantity": "the barrier from the lowest earlier minimum on the surface to the saddle, in eV", "methods_and_checks": [{"for": ["Si(100)-(2×1), with one H on each dimer atom"], "about": "Plane-wave PAW DFT on slabs in VASP 6.6.1, with no zero-point terms. A learned potential proposed the structures, r²SCAN+rVV10 converged them, and any other method is a single point on those. This sort of step hasn't been checked against measurements. Where 17 of our saddles' energies from the gas were set against experiments, mostly for small molecules on silicon and metals, r²SCAN+rVV10 was off by 0.38 eV on average (70% of their mean size), and too low in 16. On the same structures the error was 0.30 eV (55%) in rev-vdW-DF2, 0.28 eV (51%) in RPBE. These checks, and any counts of repeated searches, are from calculations in our DFT code, another code. On our DFT code's structures for 81 cases, VASP's barriers and energies differed from that code's by a mean 0.016 eV in r²SCAN+rVV10 (1.4% of their mean size), by 0.009 eV or less in HSE06-D3(BJ) and RPBE (under 1%), and by 0.031 eV in rev-vdW-DF2 (3%). In the 38 quickest of 64 cases that were repeated whole, r²SCAN+rVV10's values differed by a median 0.013 eV (1%). But three of those searches ended with another path or site, and had values up to fourfold, or 1.5 eV, apart. RPBE has no dispersion term, so can put a state that dispersion binds, as it does a large adsorbed molecule, far too high. The methods' agreement is therefore also counted without it. A value “on a cluster” is a hybrid's on the slab, corrected to the named method on a cluster that is cut from it, and so isn't independent of that hybrid's."}, {"for": ["amorphous InGaZnO₄ with 6.9 OH per nm²"], "about": "Plane-wave PAW DFT on slabs in VASP 6.6.1, with no zero-point terms. A learned potential proposed the structures, r²SCAN+rVV10 converged them, and any other method is a single point on those. This sort of step missed our check against measurements. Against 4 measured apparent activation energies, of silanes with silica's OH and of water with Al–CH₃, with zero-point terms added, r²SCAN+rVV10 was off by 0.27 eV on average (31% of their mean size), and too low in 2. On the same structures the error was 0.26 eV (30%) in HSE06-D3(BJ), 0.28 eV (33%) in rev-vdW-DF2, 0.48 eV (56%) in RPBE. Of 5 differences over 0.3 eV between those cases, r²SCAN+rVV10 had the right sign in 3, and was off by 0.45 eV (55%) on average. One reference was measured in supercritical CO₂, and one is our slope through two measured rates. No barrier of a metal precursor, or on a nitride, was checked. As a rough test of energies, one molecule's ligand exchanges in r²SCAN+rVV10 released this share of a whole cycle's measured heat, which includes the film's condensation: 72% for Al₂O₃. These checks, and any counts of repeated searches, are from calculations in our DFT code, another code. On our DFT code's structures for 81 cases, VASP's barriers and energies differed from that code's by a mean 0.016 eV in r²SCAN+rVV10 (1.4% of their mean size), by 0.009 eV or less in HSE06-D3(BJ) and RPBE (under 1%), and by 0.031 eV in rev-vdW-DF2 (3%). In the 38 quickest of 64 cases that were repeated whole, r²SCAN+rVV10's values differed by a median 0.013 eV (1%). But three of those searches ended with another path or site, and had values up to fourfold, or 1.5 eV, apart. RPBE has no dispersion term, so can put a state that dispersion binds, as it does a large adsorbed molecule, far too high. The methods' agreement is therefore also counted without it."}], "members": [{"member": "Si(100)-(2×1), with one H on each dimer atom", "r²SCAN+rVV10": 1.67, "CCSD(T) on a cluster": 1.81, "HSE06-D3(BJ)": 1.51, "rev-vdW-DF2": 1.51, "RPBE": 1.68, "ωB97M-V on a cluster": 1.78}, {"member": "amorphous InGaZnO₄ with 6.9 OH per nm²", "note": "Its own record lists a doubt. It lies at whichever site of one amorphous patch its own search chose, so a difference from another member can be that of their sites.", "r²SCAN+rVV10": 0.86, "HSE06-D3(BJ)": 0.91, "rev-vdW-DF2": 0.68, "RPBE": 0.35}], "agreement": {"margin": 0.03, "all methods but CCSD(T) on a cluster and RPBE and ωB97M-V on a cluster": {"on_each_member's_sign": {"agree": 2, "disagree": 0}, "on_each_pair's_order": {"agree": 1, "disagree": 0}}, "all methods": {"on_each_member's_sign": {"agree": 2, "disagree": 0}, "on_each_pair's_order": {"agree": 1, "disagree": 0}}, "HSE06-D3(BJ) against r²SCAN+rVV10": {"on_each_member's_sign": {"agree": 2, "disagree": 0}, "on_each_pair's_order": {"agree": 1, "disagree": 0}, "mean_difference": -0.055, "mean_absolute_difference_as_percent_of_the_mean_size": 8.3, "mean_absolute_difference_in_changes_between_members_as_percent_of_their_mean_size": 25.9}, "rev-vdW-DF2 against r²SCAN+rVV10": {"on_each_member's_sign": {"agree": 2, "disagree": 0}, "on_each_pair's_order": {"agree": 1, "disagree": 0}, "mean_difference": -0.17, "mean_absolute_difference_as_percent_of_the_mean_size": 13.4, "mean_absolute_difference_in_changes_between_members_as_percent_of_their_mean_size": 2.5}, "RPBE against r²SCAN+rVV10": {"on_each_member's_sign": {"agree": 2, "disagree": 0}, "on_each_pair's_order": {"agree": 1, "disagree": 0}, "mean_difference": -0.25, "mean_absolute_difference_as_percent_of_the_mean_size": 20.6, "mean_absolute_difference_in_changes_between_members_as_percent_of_their_mean_size": 64.2}}}, {"quantity": "the largest rise on the whole way from the reactants to the products, any desorption included, in eV", "methods_and_checks": [{"for": ["Si(100)-(2×1), with one H on each dimer atom"], "about": "Plane-wave PAW DFT on slabs in VASP 6.6.1, with no zero-point terms. A learned potential proposed the structures, r²SCAN+rVV10 converged them, and any other method is a single point on those. This sort of step hasn't been checked against measurements. Where 17 of our saddles' energies from the gas were set against experiments, mostly for small molecules on silicon and metals, r²SCAN+rVV10 was off by 0.38 eV on average (70% of their mean size), and too low in 16. On the same structures the error was 0.30 eV (55%) in rev-vdW-DF2, 0.28 eV (51%) in RPBE. These checks, and any counts of repeated searches, are from calculations in our DFT code, another code. On our DFT code's structures for 81 cases, VASP's barriers and energies differed from that code's by a mean 0.016 eV in r²SCAN+rVV10 (1.4% of their mean size), by 0.009 eV or less in HSE06-D3(BJ) and RPBE (under 1%), and by 0.031 eV in rev-vdW-DF2 (3%). In the 38 quickest of 64 cases that were repeated whole, r²SCAN+rVV10's values differed by a median 0.013 eV (1%). But three of those searches ended with another path or site, and had values up to fourfold, or 1.5 eV, apart. RPBE has no dispersion term, so can put a state that dispersion binds, as it does a large adsorbed molecule, far too high. The methods' agreement is therefore also counted without it. A value “on a cluster” is a hybrid's on the slab, corrected to the named method on a cluster that is cut from it, and so isn't independent of that hybrid's."}, {"for": ["amorphous InGaZnO₄ with 6.9 OH per nm²"], "about": "Plane-wave PAW DFT on slabs in VASP 6.6.1, with no zero-point terms. A learned potential proposed the structures, r²SCAN+rVV10 converged them, and any other method is a single point on those. This sort of step missed our check against measurements. Against 4 measured apparent activation energies, of silanes with silica's OH and of water with Al–CH₃, with zero-point terms added, r²SCAN+rVV10 was off by 0.27 eV on average (31% of their mean size), and too low in 2. On the same structures the error was 0.26 eV (30%) in HSE06-D3(BJ), 0.28 eV (33%) in rev-vdW-DF2, 0.48 eV (56%) in RPBE. Of 5 differences over 0.3 eV between those cases, r²SCAN+rVV10 had the right sign in 3, and was off by 0.45 eV (55%) on average. One reference was measured in supercritical CO₂, and one is our slope through two measured rates. No barrier of a metal precursor, or on a nitride, was checked. As a rough test of energies, one molecule's ligand exchanges in r²SCAN+rVV10 released this share of a whole cycle's measured heat, which includes the film's condensation: 72% for Al₂O₃. These checks, and any counts of repeated searches, are from calculations in our DFT code, another code. On our DFT code's structures for 81 cases, VASP's barriers and energies differed from that code's by a mean 0.016 eV in r²SCAN+rVV10 (1.4% of their mean size), by 0.009 eV or less in HSE06-D3(BJ) and RPBE (under 1%), and by 0.031 eV in rev-vdW-DF2 (3%). In the 38 quickest of 64 cases that were repeated whole, r²SCAN+rVV10's values differed by a median 0.013 eV (1%). But three of those searches ended with another path or site, and had values up to fourfold, or 1.5 eV, apart. RPBE has no dispersion term, so can put a state that dispersion binds, as it does a large adsorbed molecule, far too high. The methods' agreement is therefore also counted without it."}], "members": [{"member": "Si(100)-(2×1), with one H on each dimer atom", "r²SCAN+rVV10": 1.67, "CCSD(T) on a cluster": 1.81, "HSE06-D3(BJ)": 1.51, "rev-vdW-DF2": 1.51, "RPBE": 2.03, "ωB97M-V on a cluster": 1.78}, {"member": "amorphous InGaZnO₄ with 6.9 OH per nm²", "note": "Its own record lists a doubt. It lies at whichever site of one amorphous patch its own search chose, so a difference from another member can be that of their sites.", "r²SCAN+rVV10": 0.86, "HSE06-D3(BJ)": 0.91, "rev-vdW-DF2": 0.68, "RPBE": 0.99}], "agreement": {"margin": 0.03, "all methods but CCSD(T) on a cluster and RPBE and ωB97M-V on a cluster": {"on_each_member's_sign": {"agree": 2, "disagree": 0}, "on_each_pair's_order": {"agree": 1, "disagree": 0}}, "all methods": {"on_each_member's_sign": {"agree": 2, "disagree": 0}, "on_each_pair's_order": {"agree": 1, "disagree": 0}}, "HSE06-D3(BJ) against r²SCAN+rVV10": {"on_each_member's_sign": {"agree": 2, "disagree": 0}, "on_each_pair's_order": {"agree": 1, "disagree": 0}, "mean_difference": -0.055, "mean_absolute_difference_as_percent_of_the_mean_size": 8.3, "mean_absolute_difference_in_changes_between_members_as_percent_of_their_mean_size": 25.9}, "rev-vdW-DF2 against r²SCAN+rVV10": {"on_each_member's_sign": {"agree": 2, "disagree": 0}, "on_each_pair's_order": {"agree": 1, "disagree": 0}, "mean_difference": -0.17, "mean_absolute_difference_as_percent_of_the_mean_size": 13.4, "mean_absolute_difference_in_changes_between_members_as_percent_of_their_mean_size": 2.5}, "RPBE against r²SCAN+rVV10": {"on_each_member's_sign": {"agree": 2, "disagree": 0}, "on_each_pair's_order": {"agree": 1, "disagree": 0}, "mean_difference": 0.245, "mean_absolute_difference_as_percent_of_the_mean_size": 19.4, "mean_absolute_difference_in_changes_between_members_as_percent_of_their_mean_size": 28.4}}}, {"quantity": "the saddle's energy from the gas, in eV", "methods_and_checks": [{"for": ["Si(100)-(2×1), with one H on each dimer atom"], "about": "Plane-wave PAW DFT on slabs in VASP 6.6.1, with no zero-point terms. A learned potential proposed the structures, r²SCAN+rVV10 converged them, and any other method is a single point on those. This sort of step hasn't been checked against measurements. Where 17 of our saddles' energies from the gas were set against experiments, mostly for small molecules on silicon and metals, r²SCAN+rVV10 was off by 0.38 eV on average (70% of their mean size), and too low in 16. On the same structures the error was 0.30 eV (55%) in rev-vdW-DF2, 0.28 eV (51%) in RPBE. These checks, and any counts of repeated searches, are from calculations in our DFT code, another code. On our DFT code's structures for 81 cases, VASP's barriers and energies differed from that code's by a mean 0.016 eV in r²SCAN+rVV10 (1.4% of their mean size), by 0.009 eV or less in HSE06-D3(BJ) and RPBE (under 1%), and by 0.031 eV in rev-vdW-DF2 (3%). In the 38 quickest of 64 cases that were repeated whole, r²SCAN+rVV10's values differed by a median 0.013 eV (1%). But three of those searches ended with another path or site, and had values up to fourfold, or 1.5 eV, apart. RPBE has no dispersion term, so can put a state that dispersion binds, as it does a large adsorbed molecule, far too high. The methods' agreement is therefore also counted without it. A value “on a cluster” is a hybrid's on the slab, corrected to the named method on a cluster that is cut from it, and so isn't independent of that hybrid's."}, {"for": ["amorphous InGaZnO₄ with 6.9 OH per nm²"], "about": "Plane-wave PAW DFT on slabs in VASP 6.6.1, with no zero-point terms. A learned potential proposed the structures, r²SCAN+rVV10 converged them, and any other method is a single point on those. This sort of step missed our check against measurements. Against 4 measured apparent activation energies, of silanes with silica's OH and of water with Al–CH₃, with zero-point terms added, r²SCAN+rVV10 was off by 0.27 eV on average (31% of their mean size), and too low in 2. On the same structures the error was 0.26 eV (30%) in HSE06-D3(BJ), 0.28 eV (33%) in rev-vdW-DF2, 0.48 eV (56%) in RPBE. Of 5 differences over 0.3 eV between those cases, r²SCAN+rVV10 had the right sign in 3, and was off by 0.45 eV (55%) on average. One reference was measured in supercritical CO₂, and one is our slope through two measured rates. No barrier of a metal precursor, or on a nitride, was checked. As a rough test of energies, one molecule's ligand exchanges in r²SCAN+rVV10 released this share of a whole cycle's measured heat, which includes the film's condensation: 72% for Al₂O₃. These checks, and any counts of repeated searches, are from calculations in our DFT code, another code. On our DFT code's structures for 81 cases, VASP's barriers and energies differed from that code's by a mean 0.016 eV in r²SCAN+rVV10 (1.4% of their mean size), by 0.009 eV or less in HSE06-D3(BJ) and RPBE (under 1%), and by 0.031 eV in rev-vdW-DF2 (3%). In the 38 quickest of 64 cases that were repeated whole, r²SCAN+rVV10's values differed by a median 0.013 eV (1%). But three of those searches ended with another path or site, and had values up to fourfold, or 1.5 eV, apart. RPBE has no dispersion term, so can put a state that dispersion binds, as it does a large adsorbed molecule, far too high. The methods' agreement is therefore also counted without it."}], "members": [{"member": "Si(100)-(2×1), with one H on each dimer atom", "r²SCAN+rVV10": 1.22, "CCSD(T) on a cluster": 1.22, "HSE06-D3(BJ)": 0.87, "rev-vdW-DF2": 1.02, "RPBE": 2.03, "ωB97M-V on a cluster": 1.18}, {"member": "amorphous InGaZnO₄ with 6.9 OH per nm²", "note": "Its own record lists a doubt. It lies at whichever site of one amorphous patch its own search chose, so a difference from another member can be that of their sites.", "r²SCAN+rVV10": -0.03, "HSE06-D3(BJ)": -0.12, "rev-vdW-DF2": -0.04, "RPBE": 0.99}], "agreement": {"margin": 0.03, "all methods but CCSD(T) on a cluster and RPBE and ωB97M-V on a cluster": {"on_each_member's_sign": {"agree": 1, "disagree": 0, "too_close_to_tell": 1}, "on_each_pair's_order": {"agree": 1, "disagree": 0}}, "all methods": {"on_each_member's_sign": {"agree": 1, "disagree": 1}, "on_each_pair's_order": {"agree": 1, "disagree": 0}}, "HSE06-D3(BJ) against r²SCAN+rVV10": {"on_each_member's_sign": {"agree": 1, "disagree": 0, "too_close_to_tell": 1}, "on_each_pair's_order": {"agree": 1, "disagree": 0}, "mean_difference": -0.22, "mean_absolute_difference_as_percent_of_the_mean_size": 35.2, "mean_absolute_difference_in_changes_between_members_as_percent_of_their_mean_size": 20.8}, "rev-vdW-DF2 against r²SCAN+rVV10": {"on_each_member's_sign": {"agree": 1, "disagree": 0, "too_close_to_tell": 1}, "on_each_pair's_order": {"agree": 1, "disagree": 0}, "mean_difference": -0.105, "mean_absolute_difference_as_percent_of_the_mean_size": 16.8, "mean_absolute_difference_in_changes_between_members_as_percent_of_their_mean_size": 15.2}, "RPBE against r²SCAN+rVV10": {"on_each_member's_sign": {"agree": 1, "disagree": 0, "too_close_to_tell": 1}, "on_each_pair's_order": {"agree": 1, "disagree": 0}, "mean_difference": 0.915, "mean_absolute_difference_as_percent_of_the_mean_size": 146.4, "mean_absolute_difference_in_changes_between_members_as_percent_of_their_mean_size": 16.8}}}, {"quantity": "the adsorption energy, in eV", "methods_and_checks": [{"for": ["Si(100)-(2×1), with one H on each dimer atom"], "about": "Plane-wave PAW DFT on slabs in VASP 6.6.1, with no zero-point terms. A learned potential proposed the structures, r²SCAN+rVV10 converged them, and any other method is a single point on those. This sort of step hasn't been checked against measurements. Where 17 of our saddles' energies from the gas were set against experiments, mostly for small molecules on silicon and metals, r²SCAN+rVV10 was off by 0.38 eV on average (70% of their mean size), and too low in 16. On the same structures the error was 0.30 eV (55%) in rev-vdW-DF2, 0.28 eV (51%) in RPBE. These checks, and any counts of repeated searches, are from calculations in our DFT code, another code. On our DFT code's structures for 81 cases, VASP's barriers and energies differed from that code's by a mean 0.016 eV in r²SCAN+rVV10 (1.4% of their mean size), by 0.009 eV or less in HSE06-D3(BJ) and RPBE (under 1%), and by 0.031 eV in rev-vdW-DF2 (3%). In the 38 quickest of 64 cases that were repeated whole, r²SCAN+rVV10's values differed by a median 0.013 eV (1%). But three of those searches ended with another path or site, and had values up to fourfold, or 1.5 eV, apart. RPBE has no dispersion term, so can put a state that dispersion binds, as it does a large adsorbed molecule, far too high. The methods' agreement is therefore also counted without it. A value “on a cluster” is a hybrid's on the slab, corrected to the named method on a cluster that is cut from it, and so isn't independent of that hybrid's."}, {"for": ["amorphous InGaZnO₄ with 6.9 OH per nm²"], "about": "Plane-wave PAW DFT on slabs in VASP 6.6.1, with no zero-point terms. A learned potential proposed the structures, r²SCAN+rVV10 converged them, and any other method is a single point on those. This sort of step missed our check against measurements. Against 4 measured apparent activation energies, of silanes with silica's OH and of water with Al–CH₃, with zero-point terms added, r²SCAN+rVV10 was off by 0.27 eV on average (31% of their mean size), and too low in 2. On the same structures the error was 0.26 eV (30%) in HSE06-D3(BJ), 0.28 eV (33%) in rev-vdW-DF2, 0.48 eV (56%) in RPBE. Of 5 differences over 0.3 eV between those cases, r²SCAN+rVV10 had the right sign in 3, and was off by 0.45 eV (55%) on average. One reference was measured in supercritical CO₂, and one is our slope through two measured rates. No barrier of a metal precursor, or on a nitride, was checked. As a rough test of energies, one molecule's ligand exchanges in r²SCAN+rVV10 released this share of a whole cycle's measured heat, which includes the film's condensation: 72% for Al₂O₃. These checks, and any counts of repeated searches, are from calculations in our DFT code, another code. On our DFT code's structures for 81 cases, VASP's barriers and energies differed from that code's by a mean 0.016 eV in r²SCAN+rVV10 (1.4% of their mean size), by 0.009 eV or less in HSE06-D3(BJ) and RPBE (under 1%), and by 0.031 eV in rev-vdW-DF2 (3%). In the 38 quickest of 64 cases that were repeated whole, r²SCAN+rVV10's values differed by a median 0.013 eV (1%). But three of those searches ended with another path or site, and had values up to fourfold, or 1.5 eV, apart. RPBE has no dispersion term, so can put a state that dispersion binds, as it does a large adsorbed molecule, far too high. The methods' agreement is therefore also counted without it."}], "members": [{"member": "Si(100)-(2×1), with one H on each dimer atom", "r²SCAN+rVV10": -0.44, "CCSD(T) on a cluster": -0.58, "HSE06-D3(BJ)": -0.64, "rev-vdW-DF2": -0.49, "RPBE": 0.35, "ωB97M-V on a cluster": -0.6}, {"member": "amorphous InGaZnO₄ with 6.9 OH per nm²", "note": "Its own record lists a doubt. It lies at whichever site of one amorphous patch its own search chose, so a difference from another member can be that of their sites.", "r²SCAN+rVV10": -0.89, "HSE06-D3(BJ)": -1.03, "rev-vdW-DF2": -0.71, "RPBE": 0.64}], "agreement": {"margin": 0.03, "all methods but CCSD(T) on a cluster and RPBE and ωB97M-V on a cluster": {"on_each_member's_sign": {"agree": 2, "disagree": 0}, "on_each_pair's_order": {"agree": 1, "disagree": 0}}, "all methods": {"on_each_member's_sign": {"agree": 0, "disagree": 2}, "on_each_pair's_order": {"agree": 0, "disagree": 1}}, "HSE06-D3(BJ) against r²SCAN+rVV10": {"on_each_member's_sign": {"agree": 2, "disagree": 0}, "on_each_pair's_order": {"agree": 1, "disagree": 0}, "mean_difference": -0.17, "mean_absolute_difference_as_percent_of_the_mean_size": 25.6, "mean_absolute_difference_in_changes_between_members_as_percent_of_their_mean_size": 13.3}, "rev-vdW-DF2 against r²SCAN+rVV10": {"on_each_member's_sign": {"agree": 2, "disagree": 0}, "on_each_pair's_order": {"agree": 1, "disagree": 0}, "mean_difference": 0.065, "mean_absolute_difference_as_percent_of_the_mean_size": 17.3, "mean_absolute_difference_in_changes_between_members_as_percent_of_their_mean_size": 51.1}, "RPBE against r²SCAN+rVV10": {"on_each_member's_sign": {"agree": 0, "disagree": 2}, "on_each_pair's_order": {"agree": 0, "disagree": 1}, "mean_difference": 1.16, "mean_absolute_difference_as_percent_of_the_mean_size": 174.4, "mean_absolute_difference_in_changes_between_members_as_percent_of_their_mean_size": 164.4}}}, {"quantity": "the reaction energy, in eV", "methods_and_checks": [{"for": ["Si(100)-(2×1), with one H on each dimer atom"], "about": "Plane-wave PAW DFT on slabs in VASP 6.6.1, with no zero-point terms. A learned potential proposed the structures, r²SCAN+rVV10 converged them, and any other method is a single point on those. This sort of step hasn't been checked against measurements. Where 17 of our saddles' energies from the gas were set against experiments, mostly for small molecules on silicon and metals, r²SCAN+rVV10 was off by 0.38 eV on average (70% of their mean size), and too low in 16. On the same structures the error was 0.30 eV (55%) in rev-vdW-DF2, 0.28 eV (51%) in RPBE. These checks, and any counts of repeated searches, are from calculations in our DFT code, another code. On our DFT code's structures for 81 cases, VASP's barriers and energies differed from that code's by a mean 0.016 eV in r²SCAN+rVV10 (1.4% of their mean size), by 0.009 eV or less in HSE06-D3(BJ) and RPBE (under 1%), and by 0.031 eV in rev-vdW-DF2 (3%). In the 38 quickest of 64 cases that were repeated whole, r²SCAN+rVV10's values differed by a median 0.013 eV (1%). But three of those searches ended with another path or site, and had values up to fourfold, or 1.5 eV, apart. RPBE has no dispersion term, so can put a state that dispersion binds, as it does a large adsorbed molecule, far too high. The methods' agreement is therefore also counted without it. A value “on a cluster” is a hybrid's on the slab, corrected to the named method on a cluster that is cut from it, and so isn't independent of that hybrid's."}, {"for": ["amorphous InGaZnO₄ with 6.9 OH per nm²"], "about": "Plane-wave PAW DFT on slabs in VASP 6.6.1, with no zero-point terms. A learned potential proposed the structures, r²SCAN+rVV10 converged them, and any other method is a single point on those. This sort of step missed our check against measurements. Against 4 measured apparent activation energies, of silanes with silica's OH and of water with Al–CH₃, with zero-point terms added, r²SCAN+rVV10 was off by 0.27 eV on average (31% of their mean size), and too low in 2. On the same structures the error was 0.26 eV (30%) in HSE06-D3(BJ), 0.28 eV (33%) in rev-vdW-DF2, 0.48 eV (56%) in RPBE. Of 5 differences over 0.3 eV between those cases, r²SCAN+rVV10 had the right sign in 3, and was off by 0.45 eV (55%) on average. One reference was measured in supercritical CO₂, and one is our slope through two measured rates. No barrier of a metal precursor, or on a nitride, was checked. As a rough test of energies, one molecule's ligand exchanges in r²SCAN+rVV10 released this share of a whole cycle's measured heat, which includes the film's condensation: 72% for Al₂O₃. These checks, and any counts of repeated searches, are from calculations in our DFT code, another code. On our DFT code's structures for 81 cases, VASP's barriers and energies differed from that code's by a mean 0.016 eV in r²SCAN+rVV10 (1.4% of their mean size), by 0.009 eV or less in HSE06-D3(BJ) and RPBE (under 1%), and by 0.031 eV in rev-vdW-DF2 (3%). In the 38 quickest of 64 cases that were repeated whole, r²SCAN+rVV10's values differed by a median 0.013 eV (1%). But three of those searches ended with another path or site, and had values up to fourfold, or 1.5 eV, apart. RPBE has no dispersion term, so can put a state that dispersion binds, as it does a large adsorbed molecule, far too high. The methods' agreement is therefore also counted without it."}], "members": [{"member": "Si(100)-(2×1), with one H on each dimer atom", "r²SCAN+rVV10": 0.24, "CCSD(T) on a cluster": 0.24, "HSE06-D3(BJ)": 0.06, "rev-vdW-DF2": 0.17, "RPBE": 0.2, "ωB97M-V on a cluster": 0.26}, {"member": "amorphous InGaZnO₄ with 6.9 OH per nm²", "note": "Its own record lists a doubt. It lies at whichever site of one amorphous patch its own search chose, so a difference from another member can be that of their sites.", "r²SCAN+rVV10": -0.65, "HSE06-D3(BJ)": -0.71, "rev-vdW-DF2": -0.6, "RPBE": -0.43}], "agreement": {"margin": 0.03, "all methods but CCSD(T) on a cluster and RPBE and ωB97M-V on a cluster": {"on_each_member's_sign": {"agree": 2, "disagree": 0}, "on_each_pair's_order": {"agree": 1, "disagree": 0}}, "all methods": {"on_each_member's_sign": {"agree": 2, "disagree": 0}, "on_each_pair's_order": {"agree": 1, "disagree": 0}}, "HSE06-D3(BJ) against r²SCAN+rVV10": {"on_each_member's_sign": {"agree": 2, "disagree": 0}, "on_each_pair's_order": {"agree": 1, "disagree": 0}, "mean_difference": -0.12, "mean_absolute_difference_as_percent_of_the_mean_size": 27.0, "mean_absolute_difference_in_changes_between_members_as_percent_of_their_mean_size": 13.5}, "rev-vdW-DF2 against r²SCAN+rVV10": {"on_each_member's_sign": {"agree": 2, "disagree": 0}, "on_each_pair's_order": {"agree": 1, "disagree": 0}, "mean_difference": -0.01, "mean_absolute_difference_as_percent_of_the_mean_size": 13.5, "mean_absolute_difference_in_changes_between_members_as_percent_of_their_mean_size": 13.5}, "RPBE against r²SCAN+rVV10": {"on_each_member's_sign": {"agree": 2, "disagree": 0}, "on_each_pair's_order": {"agree": 1, "disagree": 0}, "mean_difference": 0.09, "mean_absolute_difference_as_percent_of_the_mean_size": 29.2, "mean_absolute_difference_in_changes_between_members_as_percent_of_their_mean_size": 29.2}}}]}